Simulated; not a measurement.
{"formula": "MnO(SeO4)", "space_group": "C2/c", "property": "Bader charges", "method": {"name": "r²SCAN+U (U = 1.7 eV on Mn), with Bader's analysis of the density", "program": "our DFT code", "known_error": "In our tests on over 100 crystals, our DFT code's and VASP's mean charges of an element differed by 0.01 e in the median, and by about 0.3 e at most, in perchlorates, where our DFT code's match a calculation with all the electrons."}, "notes": ["Sites are numbered by element in the order of the structure's list, and are given only where an element's atoms differ by 0.05 e or more.", "A Bader charge is not an oxidation state: in a salt it's usually smaller, and in an alloy it also counts how the atoms share the space.", "Our own script averages the atoms' charges, and gives any maximum of the density on a bond between two like atoms of a non-metal or metalloid to those atoms.", "The remaining notes are on the crystal's structure and ground state.", "In our tests on oxides, the gap in r²SCAN with a U missed measured ones by 0.5 eV on average, and was about as often too wide as too narrow.", "r²SCAN+U can choose the wrong magnetic order, or give one to a crystal that really has none."], "structure": {"cell": {"a": 6.434, "b": 8.359, "c": 6.822, "beta": 113.72}, "sites": [["Mn", "4a", 0, 0, 0], ["Se", "4e", 0, 0.3172, 0.25], ["O", "4e", 0, 0.9349, 0.25], ["O", "8f", 0.118, 0.2091, 0.1193], ["O", "8f", 0.1895, 0.4323, 0.4322]], "relaxed_in": "r²SCAN+U (U = 1.7 eV on Mn)", "starting_structure": "a calculated one from the Materials Project"}, "values": {"mean_charges_e": {"Mn": 2.06, "Se": 2.97, "O": -1.01}, "charges_of_unlike_sites_e": {"O1": -0.95, "O2": -1.0, "O3": -1.04}, "mean_basin_volumes_Å3": {"Mn": 6.7, "Se": 7.9, "O": 13.7}}, "ground_state": {"method": "r²SCAN+U", "program": "our DFT code", "energy_above_hull_meV_per_atom": 108, "magnetic_order": "antiferromagnetic"}, "run_times": {"this_property": ["Our DFT code, r²SCAN+U single point with Bader charges (14 atoms, 245 k-points, spin-polarised): 35 s on 16 vCPUs (AMD EPYC)."]}}